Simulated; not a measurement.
{"formula": "Eu3AsBr3", "space_group": "Pm-3m", "property": "relaxed structure and formation energy", "method": {"name": "r²SCAN+rVV10", "program": "dft"}, "notes": ["A learned potential took the relaxation's first steps, and DFT finished it. No distortion of lower symmetry was looked for, except any that an order of spins or orbitals brings, so the crystal may be unstable against one.", "The hull is built from a list of measured and predicted phases of these elements, in the same method. Most of those were relaxed by a learned potential and then loosely by DFT, which in a few left the potential's cell as it was.", "r²SCAN can make the volume of a compound of divalent Eu 5% too small."], "caution": "Some of these results are doubtful; see the notes after them.", "values": {"formation_energy_eV_per_atom": -2.036, "energy_above_hull_meV_per_atom": 4, "cohesive_energy_eV_per_atom": 4.14, "band_gap_eV": 0.0, "states_at_fermi_level_per_eV_per_atom": 0.09, "unenhanced_sommerfeld_coefficient_mJ_per_K2_per_mol_of_atoms": 0.21, "density_g_per_cm3": 5.7, "volume_Å3_per_atom": 32.09, "magnetic_order": "ferromagnetic", "kind_of_order_is_decided_in_this_method": true, "net_moment_μB_per_formula_unit": 21.0, "dimensions_of_bonding": 3, "is_polar": false, "nearest_neighbours_Å": {"Eu–As": 3.04, "Eu–Br": 3.04}, "neighbours": {"Eu": "2 As at 3.04 Å and 4 Br at 3.04 Å [EuAs₂Br₄ octahedron]", "As": "6 Eu at 3.04 Å", "Br": "4 Eu at 3.04 Å"}, "lowest_mixture_of_other_formulas": [{"formula": "Eu2AsBr", "space_group": "R-3m", "share_of_atoms": 0.571, "formation_energy_eV_per_atom": -1.823, "structure_is_by_analogy": true}, {"formula": "EuBr2", "space_group": "P4/n", "share_of_atoms": 0.429, "formation_energy_eV_per_atom": -2.329, "structure_is_from": "the Materials Project"}], "energy_above_that_mixture_meV_per_atom": 4}, "structure": {"cell": {"a": 6.079}, "sites": [["Eu", "3c", 0, 0.5, 0.5], ["As", "1b", 0.5, 0.5, 0.5], ["Br", "3d", 0.5, 0, 0]], "relaxed_in": "r²SCAN+rVV10", "before_relaxation": {"source": "a calculated one, made by putting other elements into a structure from the Materials Project or the Crystallography Open Database and relaxing it with the learned potential PET-OMat", "space_group": "Pm-3m", "cell": {"a": 6.168}, "sites": [["Eu", "3c", 0, 0.5, 0.5], ["As", "1b", 0.5, 0.5, 0.5], ["Br", "3d", 0.5, 0, 0]]}}, "notes_on_the_results": {"notes": ["The states at the Fermi level are averaged over about 0.1 eV. Its bands overlap so little that this average may be what gives it most of them, so they and the Sommerfeld coefficient are only rough.", "Through its 2 As and 4 Br, Eu shares edges with 8 Eu, and corners with 6 Eu (Eu–As/Br–Eu 180°).", "The formation energy is relative to distorted bcc Eu (antiferromagnetic in r²SCAN+rVV10), grey As and solid Br₂.", "Another structure of this formula, one built by analogy with a form of Pr₃AsBr₃, in space group I4_132, lies 4 meV per atom below the crystal, which counts as a tie, and has nearly the same volume.", "The relaxed crystal is itself among the listed phases, one built by analogy with a form of Ca₃AsBr₃.", "It has no gap, as the valence and conduction bands overlap, by at least 0.10 eV. r²SCAN puts europium's filled 4f states too high, which often closes a gap, and then makes its magnetic order unreliable. In that functional the crystal's electrons nearly fill whole bands, so the real one may well be a semiconductor.", "r²SCAN+rVV10 can choose the wrong magnetic order in a metal."], "on_the_method": {"known_error": "On compounds with a large volume per atom in our tests, it missed measured formation enthalpies by 0.06 eV per atom and volumes by 1.7% on average. Its competing phases and elements may have used any of our builds. Put on one zero, their energies agreed within 0.13 meV per atom in nine of ten, but about one magnetic run in fifty ended in another state."}}, "run_times": {"relaxation_and_ground_state": ["r²SCAN+rVV10 single point, 6 runs (spin-polarised): from 10 s (7 atoms, 128 k-points, light settings) to 26 s (14 atoms, 64 k-points, light settings) on 4 vCPUs (Intel Xeon), summing to 1.9 min.", "r²SCAN+rVV10 single point, 4 runs (spin-polarised): from 12 s (14 atoms, 4×4×4 k-mesh, light settings) to 39 s (28 atoms, 108 k-points) on 16 vCPUs (Intel Xeon), summing to 88 s.", "r²SCAN+rVV10 relaxation, 2 runs (7 atoms, spin-polarised): 8 s (5×5×5 k-mesh, 4 steps) and 14 s (256 k-points, 2 steps) on 16 vCPUs (Intel Xeon).", "r²SCAN+rVV10 single point with band energies, 4 runs (7 atoms, 432 k-points, spin-polarised): from 7 s (bands at 17 k-points) to 22 s (bands at 144 k-points) on 16 vCPUs (Intel Xeon), summing to 60 s.", "r²SCAN+rVV10 single point with band energies (7 atoms, 432 k-points, bands at 2 k-points, spin-polarised): 19 s on 4 vCPUs (Intel Xeon).", "Together these used 54 vCPU-minutes."]}}